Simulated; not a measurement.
{"formula": "Mg5Ir3", "space_group": "Cmmm", "property": "orbital make-up of the electronic states", "method": {"name": "r²SCAN, with Löwdin's projections of the states", "program": "our DFT code", "known_error": "In our tests on 61 crystals, our DFT code and VASP agreed within 0.05 eV on a centre and 1 point on a share nine times in ten, but another choice of orbitals often changes a share by 10 to 60% of itself, and typically moves a centre by 0.1 eV, or by 0.3 for an early metal's d and 0.7 for a metal's p."}, "notes": ["Our DFT code projects the states on free atoms' orbitals, made orthogonal by Löwdin's method, and our own script averages over energy, so counts and shares are approximate.", "A shell's centre is the mean energy of the middle 80% of its filled states, over all its element's atoms, and its marks are the means around their 10% and 90% points. Its count includes its share of the bonds, so a formally empty shell has one too.", "Energies are from the Fermi level, and states are counted down to −12 eV. A shell may have gaps between its marks, so its centre is a mean and needn't be a level. Weight in a distant band can pull a mark far out, and the centre too.", "Densities of states are of both spins, and are converged to about 5%, except beside narrow peaks and in dips. Those at the Fermi level are averaged over about 0.1 eV, so beside a steep edge they take in its tail.", "These states are calculated without spin–orbit coupling, which would split Ir 5d."], "caution": "Some of these results are doubtful; see the notes after them.", "structure": {"cell": {"a": 6.372, "b": 8.843, "c": 4.434}, "sites": [["Mg", "2a", 0, 0, 0], ["Mg", "4e", 0.25, 0.25, 0], ["Mg", "4h", 0.273, 0, 0.5], ["Ir", "2b", 0.5, 0, 0], ["Ir", "4j", 0, 0.2391, 0.5]], "relaxed_in": "r²SCAN", "starting_structure": "a calculated one from the Alexandria database"}, "values": {"filled_shells": {"Ir 5d": {"electrons_per_atom": 8.7, "centre_eV": -2.08, "lower_mark_eV": -3.7, "upper_mark_eV": -0.9}}, "states_at_the_fermi_level_per_eV_per_atom": 0.25, "mean_states_per_eV_per_atom_in_ranges_from_the_fermi_level": {"−1.5 to 0 eV": 0.97, "−0.3 to 0 eV": 0.27, "0 to 0.3 eV": 0.26, "0 to 1.5 eV": 0.33}, "shares_at_the_fermi_level_percent": {"Ir 5d": 41, "the rest": 59}, "states_at_the_fermi_level_per_eV_per_atom_of_its_element": {"Ir 5d": 0.27}}, "ground_state": {"method": "r²SCAN", "program": "our DFT code", "energy_above_hull_meV_per_atom": 70, "magnetic_order": "none"}, "notes_on_the_results": {"notes": ["Within 1.5 eV of the Fermi level the density of states, per eV and atom and averaged over about 0.1 eV, is highest (1.98) at −1.25 eV. It stays above half of that from −1.68 to −0.83 eV, which reaches beyond those 1.5 eV. Within 1.5 eV of the Fermi level it is lowest (0.24) at +0.40 eV.", "The rest of the states lies in shells that aren't named, such as most elements' outer s, or in no orbital, as between the atoms. At the Fermi level it is so large that the named shells are a poor description. Most metals' empty p shells aren't projected on, so their neighbours' counts and shares take in part of that weight."]}, "run_times": {"this_property": ["Our DFT code, r²SCAN single point with density of states (8 atoms, 392 k-points, 2,535-point k-mesh for the density of states): 15 s on 16 vCPUs (AMD EPYC)."]}}